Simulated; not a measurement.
{"formula": "LaYCuAg", "space_group": "P4mm", "property": "plasma frequency and Fermi velocity", "method": {"name": "r²SCAN", "program": "The DFT code and BoltzTraP2 26.3.1", "known_error": "In our tests on 28 metals, its plasma frequencies missed the measured ones by 13% in the median and were mostly too high, most of all in the magnets Fe and FeSn, at 1.7 and 2.6 times the measured."}, "notes": ["BoltzTraP2 interpolated the bands from 196 irreducible k-points. The sums over the Fermi surface are at 300 K, without spin–orbit coupling. The plasma frequency is Drude's, unscreened. All electrons are taken to have one mean free path λ, which isn't calculated. Correlations that make electrons heavier are left out."], "structure": {"cell": {"a": 3.599, "c": 7.407}, "sites": [["La", "1a", 0, 0, 0], ["Y", "1a", 0, 0, 0.4712], ["Cu", "1b", 0.5, 0.5, 0.2634], ["Ag", "1b", 0.5, 0.5, 0.708]], "relaxed_in": "r²SCAN", "starting_structure": "a calculated one from the Alexandria database"}, "values": {"plasma_frequency_eV": 4.56, "rms_fermi_velocity_1e5_m_per_s": 5.17, "resistivity_times_mean_free_path_1e-16_ohm_m2": 12.8, "lowest_plasma_frequency_eV": 3.8, "highest_plasma_frequency_eV": 4.89, "resistivity_times_mean_free_path_along_best_axis_1e-16_ohm_m2": 11.2, "resistivity_times_mean_free_path_along_worst_axis_1e-16_ohm_m2": 18.2}, "ground_state": {"method": "r²SCAN", "program": "dft", "energy_above_hull_meV_per_atom": 30, "magnetic_order": "none"}, "notes_on_the_results": {"notes": ["The plasma frequency is 4.89 eV in the ab plane and 3.80 along c, with a root mean square of 4.56. On their own k-mesh, these sums have 0.71 states per eV and atom at the Fermi level.", "The resistivity times λ is 11.2 × 10⁻¹⁶ Ω m² in the ab plane and 18.2 along c, with a harmonic mean of 12.8."]}, "run_times": {"this_property": ["r²SCAN single point with band energies, 3 runs (4 atoms, 486 k-points): from 16 s (bands at 90 k-points) to 32 s (bands at 320 k-points) on 4 vCPUs (AMD EPYC), summing to 69 s.", "BoltzTraP2, band interpolation and Boltzmann transport, 2 runs (4 atoms, 4 bands): 6 s (90 irreducible k-points) and 7 s (196 irreducible k-points) on 4 vCPUs (AMD EPYC).", "Together these used 5.5 vCPU-minutes."]}}